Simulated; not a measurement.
{"formula": "Pd5CuIn2", "space_group": "Pbam", "property": "electric field gradients and quadrupole couplings", "method": {"name": "r²SCAN", "program": "our DFT code", "known_error": "In our tests on 74 crystals, 83 quadrupole couplings of various elements lay typically 10% from the measured ones, and within 25% four times in five, though small ones can be far off."}, "notes": ["The gradients are for atoms at rest. Vzz is the tensor's principal value of largest size. A coupling is the size of eQVzz/h, for the isotope's tabulated quadrupole moment Q (Stone, IAEA, INDC(NDS)-0833, 2021). A site's number counts its element's sites in the structure's order.", "Spin–orbit coupling is left out, which can move the gradients at and beside In. In our tests it moved some heavy elements' by next to nothing, and Bi's in Bi₂Se₃ by over half."], "caution": "Some of these results are doubtful; see the notes after them.", "structure": {"cell": {"a": 5.549, "b": 10.994, "c": 4.1}, "sites": [["Pd", "2a", 0, 0, 0], ["Pd", "4g", 0.0507, 0.2574, 0], ["Pd", "4h", 0.2041, 0.6113, 0.5], ["Cu", "2c", 0, 0.5, 0], ["In", "4h", 0.204, 0.866, 0.5]], "relaxed_in": "r²SCAN", "starting_structure": "a calculated one from the Alexandria database"}, "values": {"sites": {"Pd1": {"Vzz_1e21_V_per_m2": -6.38, "asymmetry": 0.28, "isotope": "105Pd", "quadrupole_coupling_size_MHz": 102, "highest_NQR_line_MHz": 30.1}, "Pd2": {"Vzz_1e21_V_per_m2": -6.05, "asymmetry": 0.23, "isotope": "105Pd", "quadrupole_coupling_size_MHz": 96.5, "highest_NQR_line_MHz": 28.6}, "Pd3": {"Vzz_1e21_V_per_m2": -5.93, "asymmetry": 0.15, "isotope": "105Pd", "quadrupole_coupling_size_MHz": 94.6, "highest_NQR_line_MHz": 28.3}, "Cu": {"Vzz_1e21_V_per_m2": -2.35, "asymmetry": 0.64, "Vzz_axis": "at 51° to its shortest bond (to Pd)", "isotope": "63Cu", "quadrupole_coupling_size_MHz": 12.5, "highest_NQR_line_MHz": 6.66}, "In": {"Vzz_1e21_V_per_m2": 1.43, "asymmetry": 0.31, "isotope": "115In", "quadrupole_coupling_size_MHz": 26.7, "highest_NQR_line_MHz": 4.41}}}, "ground_state": {"method": "r²SCAN", "program": "our DFT code", "energy_above_hull_meV_per_atom": 4, "magnetic_order": "none"}, "notes_on_the_results": {"notes": ["By Löwdin's projections, Cu's d orbitals hold 9.77 electrons, and dxy + dx²−y² − (dxz + dyz)/2 − dz² is −0.02, with z along the axis of Vzz. These counts move charge from anions to cations, so they compare only between sites with like neighbours, and to about 0.03 electron. A positive imbalance makes Vzz more positive, but uneven p orbitals, which aren't counted, often outweigh it.", "The gradient at Pd1, Pd2 and Pd3 is what is left of large parts that cancel. In our repeats of gradients over 0.3 × 10²¹ V/m² that passed our other checks, our DFT code's and VASP's sizes differed by over a quarter at 3 of 36 sites of Pd and 12 of 55 of Pt.", "At Pd1, Pd2, Pd3 and In, a coarser mesh of k-points may change the gradient by up to a quarter, or by 0.04 × 10²¹ V/m² where it is small."]}, "run_times": {"this_property": ["Our DFT code, r²SCAN single point with electric field gradients, 2 runs (16 atoms): 23 s (378 k-points) and 39 s (704 k-points) on 16 vCPUs (AMD EPYC).", "Our DFT code, r²SCAN single point (16 atoms, 378 k-points): 31 s on 16 vCPUs (AMD EPYC).", "Together these used 25 vCPU-minutes."]}}